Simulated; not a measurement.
{"formula": "PbAcO2I", "space_group": "P2_1/m", "property": "Bader charges", "method": {"name": "r²SCAN+rVV10, with Bader's analysis of the density", "program": "our DFT code", "known_error": "In our tests on over 100 crystals, our DFT code's and VASP's mean charges of an element differed by 0.01 e in the median, and by about 0.3 e at most, in perchlorates, where our DFT code's match a calculation with all the electrons."}, "notes": ["Sites are numbered by element in the order of the structure's list, and are given only where an element's atoms differ by 0.05 e or more.", "A Bader charge is not an oxidation state: in a salt it's usually smaller, and in an alloy it also counts how the atoms share the space.", "Our own script averages the atoms' charges, and gives any maximum of the density on a bond between two like atoms of a non-metal or metalloid to those atoms.", "The values leave out spin–orbit coupling.", "The remaining notes are on the crystal's structure and ground state.", "The gap in r²SCAN+rVV10 is typically 20 to 30% too narrow, by our tests.", "With spin–orbit coupling a gap in r²SCAN+rVV10 is usually too narrow, so it needn't be nearer the real one than the gap without."], "structure": {"cell": {"a": 7.786, "b": 4.296, "c": 8.392, "beta": 106.35}, "sites": [["Pb", "2e", 0.1481, 0.25, 0.416], ["Ac", "2e", 0.1635, 0.25, 0.9164], ["O", "2e", 0.0061, 0.25, 0.6239], ["O", "2e", 0.9849, 0.25, 0.118], ["I", "2e", 0.5499, 0.25, 0.7825]], "relaxed_in": "r²SCAN+rVV10", "starting_structure": "a calculated one from the Alexandria database"}, "values": {"mean_charges_e": {"Pb": 1.28, "Ac": 2.19, "O": -1.36, "I": -0.75}, "charges_of_unlike_sites_e": {"O1": -1.31, "O2": -1.41}, "mean_basin_volumes_Å3": {"Pb": 27.0, "Ac": 24.5, "O": 15.8, "I": 51.1}}, "ground_state": {"method": "r²SCAN+rVV10", "program": "our DFT code", "energy_above_hull_meV_per_atom": 47, "magnetic_order": "none"}, "run_times": {"this_property": ["Our DFT code, r²SCAN+rVV10 single point with Bader charges (10 atoms, 144 k-points): 13 s on 16 vCPUs (AMD EPYC)."]}}